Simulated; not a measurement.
{"formula": "MgIn2SnBr6", "space_group": "R3", "property": "refractive index and optical absorption", "method": {"name": "r²SCAN+rVV10 by independent particles, moved to HSE06's gap, without excitons, local fields, phonons or spin–orbit coupling", "program": "dft", "known_error": "In our tests on 54 crystals with direct gaps over 1.2 eV, it missed the refractive index measured below the gap by 3% on average, while Abbe numbers were about a quarter too high, and absorption near the edge was often only half the measured."}, "notes": ["The onsets share the error of HSE06's gap. In our tests on 31 oxides and halides of Zn, Cd, Ga, In, Ge, Sn or Sb, HSE06's gap was nearly always narrower than the measured one, by 0.55 eV on average.", "Coordinates of k are in the reciprocal axes of the conventional cell.", "The remaining notes are on the crystal's structure and ground state.", "The gap of a halide in r²SCAN+rVV10 is typically 25 to 35% too narrow, by our tests."], "caution": "Some of these results are doubtful; see the notes after them.", "values": {"refractive_index_at_long_wavelengths": 2.19, "electronic_permittivity": 4.82, "refractive_index_at_589_nm": 2.32, "refractive_index_at_589_nm_by_polarisation": {"across c": 2.35, "along c": 2.28}, "birefringence_at_long_wavelengths": 0.062, "birefringence_at_589_nm": 0.07, "abbe_number": 12, "onset_of_direct_absorption_at_1_per_μm_eV": 3.44, "onset_above_band_gap_eV": 0.09, "onset_of_direct_absorption_at_10_per_μm_eV": 3.66, "direct_absorption_at_589_nm_per_μm": 0, "efficiency_of_an_ideal_solar_cell_0.5_μm_thick_by_direct_absorption_percent": 1.5}, "structure": {"cell": {"a": 7.79, "c": 18.38}, "sites": [["Mg", "3a", 0, 0, 0], ["In", "3a", 0, 0, 0.228], ["In", "3a", 0, 0, 0.7288], ["Sn", "3a", 0, 0, 0.4993], ["Br", "9b", 0.0311, 0.6014, 0.7543], ["Br", "9b", 0.0929, 0.3474, 0.5903]], "relaxed_in": "r²SCAN+rVV10", "starting_structure": "a calculated one from the Alexandria database"}, "ground_state": {"method": "r²SCAN+rVV10", "program": "dft", "energy_above_hull_meV_per_atom": 70, "magnetic_order": "none"}, "notes_on_the_results": {"notes": ["Every transition is moved up by 0.40 eV, which makes the least direct gap 3.42 eV, as in HSE06. The band gap in HSE06 is 3.35 eV, and without phonons nothing is absorbed between the two.", "The transition across r²SCAN+rVV10's least direct gap, at the zone-boundary point k = (0, 0, 1.5), is forbidden or nearly so: its Kane energy 2|p|²/m is under 0.01 eV. The first transition at that point whose mean Kane energy is 1 eV or more lies 0.53 eV higher.", "The polarisations' onsets lie close together: their spread, from where one reaches 1 per μm to where all do, is 0.05 eV.", "Up to 10 eV, the mean ε₂, smoothed by 0.1 eV, has a peak of 11 at 5.4 eV.", "Spin–orbit coupling, which is left out, narrows the least direct gap by 0.06 eV, and may move the onsets by as much."]}, "run_times": {"this_property": ["HSE06 single point with band energies (10 atoms, 3×3×3 k-mesh, bands at 4 k-points): 20 s on 16 vCPUs (Intel Xeon).", "r²SCAN+rVV10 single point with independent-particle optics (10 atoms, 4×4×4 k-mesh, 102 bands, k·p interpolation between the k-points): 66 s on 4 vCPUs (Intel Xeon).", "r²SCAN+rVV10 single point with independent-particle optics (10 atoms, 4×4×4 k-mesh, 1 k-point for the optics, 24 empty bands): 37 s on 4 vCPUs (Intel Xeon).", "Together these used 12 vCPU-minutes."]}}